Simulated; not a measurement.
{"formula": "CaIrF6", "space_group": "R-3", "property": "Bader charges", "method": {"name": "r²SCAN, with Bader's analysis of the density", "program": "our DFT code", "known_error": "In our tests on over 100 crystals, our DFT code's and VASP's mean charges of an element differed by 0.01 e in the median, and by about 0.3 e at most, in perchlorates, where our DFT code's match a calculation with all the electrons."}, "notes": ["A Bader charge is not an oxidation state: in a salt it's usually smaller, and in an alloy it also counts how the atoms share the space.", "Our own script averages the atoms' charges, and gives any maximum of the density on a bond between two like atoms of a non-metal or metalloid to those atoms.", "The values leave out spin–orbit coupling.", "The remaining notes are on the crystal's structure and ground state.", "With spin–orbit coupling a gap in r²SCAN is usually too narrow, so it needn't be nearer the real one than the gap without.", "The magnetic orders were compared without spin–orbit coupling, which is strong on Ir, and can change which is lowest.", "r²SCAN can choose the wrong magnetic order, or give one to a crystal that really has none."], "caution": "The crystal's structure or ground state is in some doubt; see the notes after the results.", "values": {"mean_charges_e": {"Ca": 1.72, "Ir": 2.21, "F": -0.65}, "mean_basin_volumes_Å3": {"Ca": 12.1, "Ir": 12.1, "F": 15.8}}, "structure": {"cell": {"a": 5.29, "c": 14.804}, "sites": [["Ca", "3a", 0, 0, 0], ["Ir", "3b", 0, 0, 0.5], ["F", "18f", 0.0325, 0.3752, 0.2441]], "relaxed_in": "r²SCAN", "starting_structure": "a calculated one, made by putting other elements into a structure from the Materials Project or the Crystallography Open Database and relaxing it with the learned potential PET-OMat"}, "ground_state": {"method": "r²SCAN", "program": "our DFT code", "energy_above_hull_meV_per_atom": 0, "magnetic_order": "ferromagnetic", "kind_of_order_is_decided_in_this_method": false}, "notes_on_the_results": {"notes": ["The remaining notes are on the crystal's structure and ground state.", "The magnetic order is undecided, since the lowest states are too close to rank with confidence.", "The gap depends on the order: in r²SCAN and on the same k-points, another state, with opposed spins and no net moment, has a gap that is 0.09 eV wider.", "Without a U, the gap in r²SCAN of a compound with moments on an open d shell can be several times too narrow.", "Spin–orbit coupling takes the ground state's largest spin moment from 0.52 to 0.33 μB."]}, "run_times": {"this_property": ["Our DFT code, r²SCAN single point with Bader charges (8 atoms, 400 k-points, spin-polarised): 32 s on 4 vCPUs (AMD EPYC)."]}}